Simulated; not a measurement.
{"formula": "Y3ZnAl3Sn2", "space_group": "P-62m", "property": "optical response and colour of a metal", "method": {"name": "r²SCAN", "program": "dft", "known_error": "In our tests on 21 metals, its reflectance near 633 nm missed the measured one by 4 percentage points in the median, but by 19 to 28 in copper, TiN and AuAl₂, and in an earlier test by 38 in VN."}, "notes": ["The spectrum is that of independent particles, without local fields or spin–orbit coupling. The free electrons' damping isn't calculated, but taken as 0.1 eV. The transitions between bands are smeared by 0.1 eV, and their lifetimes, which would smooth peaks and dips, are left out.", "A reflectance is a flat surface's at normal incidence, and the colour is that of its mirror reflection in daylight. They and ε are means over polarisations. The film is free-standing and has that mean ε, and the sunlight is AM1.5G. The sphere is far smaller than the wavelength, and a value for a range is a mean over photon energy. The dip is the lowest clear local minimum from 390 to 750 nm, and its place is only rough.", "The lowest plasmon is taken as the first energy at which ε₁ rises through zero with an ε₂ under 2, or under 5 if that zero is sharp. The strongest peak of energy loss can lie far higher. Over 8 eV ε₁ often grazes zero, so the plasmon can be many eV wide, and another zero could have counted. Its energy hasn't been tested against measurement."], "structure": {"cell": {"a": 7.349, "c": 4.266}, "sites": [["Y", "3f", 0.3867, 0, 0], ["Zn", "1a", 0, 0, 0], ["Al", "3g", 0.7706, 0, 0.5], ["Sn", "2d", "1/3", "2/3", 0.5]], "relaxed_in": "r²SCAN", "starting_structure": "a calculated one from the Alexandria database"}, "values": {"unscreened_plasma_energy_of_free_electrons_eV": 3.17, "least_unscreened_plasma_energy_over_polarisations_eV": 3.07, "polarisation_of_plasmon_and_onset": "none, as they are those of the mean ε", "lowest_plasmon_eV": 14.08, "interband_onset_eV": null, "reflectance_percent": {"450 nm": 56, "550 nm": 57, "633 nm": 58, "650 nm": 58}, "permittivity_at_633_nm": {"ε1": 5.3, "ε2": 30}, "dip_in_reflectance": {"wavelength_nm": 430, "reflectance_percent": 55}, "interband_ε2": {"0.5 eV": 22, "0.75 eV": 17, "1 eV": 23, "1.25 eV": 27, "1.5 eV": 32, "2 eV": 30, "3 eV": 19, "5 eV": 5.8}, "colour_CIELAB": {"L*": 80, "a*": -1, "b*": 1, "C*": 1}, "sunlight_absorbed_by_an_opaque_piece_percent": 43, "daylight_through_a_10_nm_film_percent": 15, "width_of_hyperbolic_range_eV": 0.0, "absorption_of_a_small_sphere_in_water_um2_per_um3": {"400 to 700 nm": 11, "700 to 1350 nm": 3.2}, "mean_interband_ε2_from_800_to_2500_nm": 23}, "ground_state": {"method": "r²SCAN", "program": "dft", "energy_above_hull_meV_per_atom": 40, "magnetic_order": "none"}, "notes_on_the_results": {"notes": ["The free electrons' plasma energy is 3.17 eV (3.2 across c and 3.1 along c). The mean ε₁ first rises through zero at 0.63 eV, but with an ε₂ of 20 that is too damped to count as a plasmon. The lowest zero that is sharp, or has little loss, is the plasmon at 14.08 eV.", "Up to 8 eV, the mean ε₂ of the transitions between bands has a local peak of 35 at 1.6 eV. It is already over 1 at 0.3 eV, the lowest energy that is looked at, so no onset is given. A clear window, in which it stays under 1 just above the plasmon, is looked for only where the plasmon lies under 5 eV.", "At 633 nm, by axis, ε is 8.9 + 36i across c and −1.8 + 16i along c. Depending on the polarisation, it reflects 60% across c and 53% along c, a contrast of 7 points.", "The absorption of a small sphere of it in water has no strong, clear peak between 0.5 and 5 eV, but rises to 84 μm² per μm³ by 5 eV. The sphere's plasmon needs ε₁ near −3.5 and a small ε₂.", "From 2.76 eV to 3.31 eV, ε₁ is negative for one polarisation and positive for another, and that is the widest of several such stretches. But to count as hyperbolic it has to be larger in size than ε₂ in both, and no such range is 0.05 eV wide. Within that stretch it comes nearest at 3.14 eV, where ε is −8.4 + 21i across c and 7.7 + 19i along c."]}, "run_times": {"this_property": ["r²SCAN single point with independent-particle optics (9 atoms, 360 k-points, 114 bands, k·p interpolation between the k-points): 76 s on 4 vCPUs (AMD EPYC)."]}}